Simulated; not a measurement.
{"material": "amorphous SiO₂/largely crystalline HfO₂ with an oxide layer of 50% La and 50% Sr", "family": "dipole layers between amorphous silica and largely crystalline hafnia", "design": {"dopant": "La", "codopant": "Sr", "share": 50}, "added_cations_1e14_per_cm2": {"La": 3.63, "Sr": 3.63}, "method": "Learned potentials made this structure. NEP89 quenched the two films, and PET-MAD relaxed them, and then, with every mass set to 25 u, melted the middle of the stack at 5000 K, held it at 3200 K for 4.5 ps, cooled it to 1400 K in 9 ps and then to 100 K, and relaxed it. r²SCAN at 500 eV (PAW, Γ point, dipole correction) then relaxed it for up to 12 steps, towards 0.12 eV/Å. Atoms tagged 0 stayed where the potentials put them, and those tagged 2 moved as one body. The undoped stacks' and crystalline oxides' values were calculated beforehand in the DFT code, with the same PAW files. A threshold shift is the vacuum step of a blank, which is the same stack with a layer of HfO₂, less this stack's.", "check_against_measurements": "This method missed its check: for six elements, differences between mean shifts were 0.32 V off, where 0.25 was allowed and predicting no change gives 0.44. That supports a large change's direction, and not its size. The other quantities are unchecked. Measured with Sr alone, in other stacks: the most negative of five caps of unknown dose (Kirsch et al., Applied Physics Letters, 2008), whose shifts were 0.25 to 0.6 V in size (Sivasubramani et al., VLSI Symposium 2007).", "limits": "There is no silicon channel, gate metal or fixed charge, and the layer was put at the interface by hand. The potentials have no explicit long-range electrostatics. PET-MAD's energies favour large dipoles more than r²SCAN's do, so it probably exaggerates differences between layers. The slab's free faces can set its gap. The melt's height is fixed by an assumed volume for each oxide, which the added thickness mostly repeats.", "note": "This is one small glass. Its step scatters from glass to glass by 0.6 to 1.2 V, depending on the layer, so only the mean of many is a prediction. A state's shares are as the DFT code divides it among the atoms, and another division would give other shares.", "zero_of_the_shifts": "The blank only adds HfO₂ to HfO₂, which should shift nothing, yet its vacuum step lies 0.26 ± 0.05 V from that of the stack with no layer, for an unknown cause. So the zero of these shifts is unsure by about that much, and those from the blank were mostly more negative than the measured ones.", "threshold_shift_of_all_cells_V": {"mean": -0.976, "standard_error": 0.083, "cells": 127, "mean_from_the_stack_with_no_layer": -0.716}, "r2SCAN": {"vacuum_step_hafnia_less_silica_eV": -0.605, "slab_gap_eV": 3.607, "highest_filled_state_shares": {"O": 0.89, "Si": 0.01, "Hf": 0.01, "La": 0.08, "Sr": 0.01}, "lowest_empty_state_shares": {"O": 0.6, "Si": 0.34, "Hf": 0.0, "La": 0.01, "Sr": 0.04}, "threshold_shift_V": -0.625, "largest_force_left_eV_per_angstrom": 0.085, "dopants": {"La": {"effective_coordination_number": 5.73, "oxygen_bond_angstrom": 2.457, "share_of_its_oxygens_on_Si": 0.3, "share_of_its_oxygens_on_Hf": 0.8}, "Sr": {"effective_coordination_number": 4.68, "oxygen_bond_angstrom": 2.452, "share_of_its_oxygens_on_Si": 0.81, "share_of_its_oxygens_on_Hf": 0.25}}, "Si_O_Si_bridges": 40, "oxygens_on_one_Si": 15, "O_O_bonds": 0}, "structure_from_the_learned_potentials": {"cell_angstrom": [10.5, 10.5, 29.0], "elements": "O Si O O Si Si O O O O O Si O Si O Si O O Si O O O O Si Si O Si O Si O Si O O O Si Si O O Si O O O Si O Si O Si Si Si O O O Si Si O O O Si O O O O O O O Si O O O O O O O O O Hf Hf O O O O O O O O Hf O O O O O O O Hf O O O O O O Hf Hf O O O O Hf O Hf Hf O O O Hf Hf O O O O Hf O O O Hf O Hf O O O Hf Hf Hf O Hf O Hf O Hf Hf Hf Hf O O Hf O O La La Sr O La O Sr O O Sr La O O O Sr O", "tags": "100000110010011000101101101111001010101110010001001100001110001000001010212211122222122112221212211112211111122111121221112122222222221111221111111111111111111111", "positions_angstrom": [[8.449, 9.33, 9.462], [5.124, 1.172, 6.056], [5.323, 3.706, 8.394], [8.865, 1.651, 5.759], [7.66, 2.62, 6.278], [10.136, 1.412, 6.729], [9.805, 4.393, 15.158], [3.792, 0.577, 10.173], [8.237, 4.099, 6.025], [4.528, 6.225, 8.4], [6.949, 7.977, 16.579], [8.641, 9.618, 7.886], [7.549, 8.554, 5.034], [4.294, 0.318, 13.757], [10.357, 7.636, 12.597], [0.167, 6.698, 8.42], [8.772, 8.165, 7.184], [3.753, 8.69, 8.861], [2.851, 10.003, 9.314], [9.89, 0.076, 7.607], [9.814, 5.192, 11.797], [4.978, 0.927, 15.118], [0.75, 8.021, 7.624], [6.482, 6.685, 15.658], [0.451, 4.045, 11.809], [2.434, 0.303, 7.92], [7.451, 8.441, 10.406], [8.166, 7.108, 11.042], [3.428, 4.469, 11.323], [3.206, 4.482, 9.729], [5.025, 7.752, 8.444], [9.002, 6.321, 5.215], [6.004, 1.896, 10.182], [10.246, 2.674, 7.758], [0.266, 3.211, 14.681], [6.013, 2.256, 8.591], [3.896, 2.921, 11.553], [3.163, 4.462, 6.996], [10.016, 2.558, 9.356], [1.937, 4.635, 12.039], [6.944, 9.295, 11.633], [3.552, 1.296, 5.676], [1.809, 5.321, 6.694], [8.99, 1.7, 10.087], [9.44, 5.14, 6.244], [1.423, 5.681, 8.247], [2.34, 0.419, 6.31], [9.729, 6.791, 11.394], [8.935, 7.883, 5.575], [7.305, 10.165, 7.161], [1.688, 9.636, 10.311], [7.458, 6.664, 14.35], [4.047, 4.688, 8.388], [1.264, 8.144, 6.075], [5.156, 1.198, 7.694], [0.493, 4.634, 5.974], [6.209, 7.872, 9.532], [4.626, 1.576, 11.081], [0.489, 3.417, 10.268], [9.471, 5.82, 7.721], [0.996, 1.225, 5.904], [10.416, 8.448, 5.171], [4.992, 6.779, 15.11], [2.024, 6.709, 5.828], [6.22, 2.295, 5.566], [6.49, 9.203, 6.113], [7.465, 2.416, 7.882], [5.609, 8.139, 6.968], [10.467, 7.008, 9.964], [2.268, 9.375, 5.787], [0.087, 1.75, 15.372], [5.518, 10.246, 5.378], [4.375, 5.044, 23.916], [5.603, 4.853, 20.294], [6.86, 10.293, 22.148], [8.334, 3.294, 23.535], [6.645, 5.233, 18.608], [10.311, 6.81, 17.86], [1.812, 3.554, 15.135], [1.61, 3.29, 22.149], [4.377, 8.542, 23.912], [6.857, 3.294, 22.152], [9.582, 3.302, 21.948], [4.378, 1.543, 23.913], [7.673, 7.038, 19.258], [5.745, 5.044, 22.443], [4.335, 10.295, 21.956], [2.843, 8.85, 19.639], [2.461, 0.521, 16.916], [1.61, 6.79, 22.152], [1.935, 1.538, 23.963], [9.63, 1.546, 23.901], [5.874, 3.187, 18.255], [0.496, 5.041, 22.434], [8.384, 1.732, 19.843], [7.189, 8.545, 23.964], [1.934, 5.038, 23.964], [0.32, 3.111, 18.199], [3.032, 1.506, 19.827], [0.053, 0.112, 18.057], [1.589, 1.562, 18.405], [0.499, 8.539, 22.432], [4.331, 6.796, 21.957], [3.084, 4.939, 19.67], [10.016, 9.209, 15.523], [0.248, 5.076, 20.309], [3.212, 2.057, 15.68], [3.008, 2.981, 17.709], [6.796, 1.3, 18.722], [0.5, 1.54, 22.431], [7.19, 1.542, 23.963], [5.243, 6.775, 18.387], [8.063, 1.152, 14.348], [6.475, 8.478, 18.443], [4.206, 3.303, 19.67], [1.935, 8.542, 23.963], [7.781, 1.469, 16.981], [6.859, 6.793, 22.153], [1.612, 10.291, 22.146], [9.714, 3.304, 19.846], [1.453, 6.745, 15.585], [5.408, 8.572, 20.307], [9.628, 5.046, 23.908], [9.594, 10.387, 19.806], [9.63, 8.542, 23.904], [8.336, 6.792, 23.536], [4.33, 3.299, 21.958], [9.582, 6.794, 21.947], [7.188, 5.043, 23.966], [3.08, 3.289, 23.542], [8.336, 10.292, 23.533], [5.747, 1.543, 22.441], [9.586, 10.294, 21.947], [3.082, 10.29, 23.539], [10.38, 8.534, 20.203], [9.168, 0.491, 15.806], [5.531, 1.544, 20.338], [3.739, 6.908, 19.7], [3.082, 6.789, 23.542], [5.748, 8.544, 22.441], [4.142, 10.266, 19.919], [8.468, 4.656, 19.136], [6.812, 5.299, 16.546], [9.602, 6.681, 19.671], [0.139, 2.998, 13.005], [5.201, 0.973, 12.48], [6.621, 2.921, 15.519], [1.443, 8.646, 17.157], [5.658, 7.503, 12.809], [4.033, 9.283, 13.403], [1.544, 5.06, 17.45], [5.38, 10.307, 18.286], [1.624, 9.494, 12.62], [2.608, 6.919, 18.076], [4.516, 3.526, 15.312], [7.753, 0.941, 11.997], [9.726, 6.866, 14.92], [2.812, 1.04, 13.877], [7.867, 9.888, 18.939], [4.31, 5.556, 12.058], [3.228, 5.469, 14.364], [0.392, 1.497, 20.3]]}, "structure_after_r2SCAN": {"cell_angstrom": [10.5, 10.5, 29.0], "elements": "O Si O O Si Si O O O O O Si O Si O Si O O Si O O O O Si Si O Si O Si O Si O O O Si Si O O Si O O O Si O Si O Si Si Si O O O Si Si O O O Si O O O O O O O Si O O O O O O O O O Hf Hf O O O O O O O O Hf O O O O O O O Hf O O O O O O Hf Hf O O O O Hf O Hf Hf O O O Hf Hf O O O O Hf O O O Hf O Hf O O O Hf Hf Hf O Hf O Hf O Hf Hf Hf Hf O O Hf O O La La Sr O La O Sr O O Sr La O O O Sr O", "tags": "100000110010011000101101101111001010101110010001001100001110001000001010212211122222122112221212211112211111122111121221112122222222221111221111111111111111111111", "positions_angstrom": [[8.438, 9.308, 9.457], [5.124, 1.172, 6.056], [5.323, 3.706, 8.394], [8.865, 1.651, 5.759], [7.66, 2.62, 6.278], [10.136, 1.412, 6.729], [9.746, 4.136, 15.126], [3.819, 0.54, 10.13], [8.237, 4.099, 6.025], [4.528, 6.225, 8.4], [6.979, 7.584, 16.346], [8.641, 9.618, 7.886], [7.549, 8.554, 5.034], [4.241, 0.125, 13.613], [10.204, 7.652, 12.546], [0.167, 6.698, 8.42], [8.772, 8.165, 7.184], [3.753, 8.69, 8.861], [2.839, 9.99, 9.31], [9.89, 0.076, 7.607], [9.838, 5.177, 11.827], [4.86, 0.633, 15.034], [0.75, 8.021, 7.624], [6.395, 6.349, 15.415], [0.423, 3.988, 11.783], [2.434, 0.303, 7.92], [7.468, 8.361, 10.381], [8.152, 6.963, 10.875], [3.41, 4.368, 11.289], [3.178, 4.415, 9.698], [5.025, 7.752, 8.444], [9.002, 6.321, 5.215], [6.032, 1.858, 10.168], [10.246, 2.674, 7.758], [0.188, 2.982, 14.56], [6.013, 2.256, 8.591], [3.919, 2.843, 11.528], [3.163, 4.462, 6.996], [10.024, 2.509, 9.344], [1.928, 4.509, 12.025], [7.012, 9.143, 11.667], [3.552, 1.296, 5.676], [1.809, 5.321, 6.694], [9.04, 1.582, 10.04], [9.44, 5.14, 6.244], [1.423, 5.681, 8.247], [2.34, 0.419, 6.31], [9.694, 6.748, 11.352], [8.935, 7.883, 5.575], [7.305, 10.165, 7.161], [1.652, 9.65, 10.281], [7.336, 6.247, 14.088], [4.047, 4.688, 8.388], [1.264, 8.144, 6.075], [5.156, 1.198, 7.694], [0.493, 4.634, 5.974], [6.186, 7.869, 9.535], [4.653, 1.506, 11.06], [0.438, 3.44, 10.225], [9.471, 5.82, 7.721], [0.996, 1.225, 5.904], [10.416, 8.448, 5.171], [4.914, 6.644, 14.928], [2.024, 6.709, 5.828], [6.22, 2.295, 5.566], [6.49, 9.203, 6.113], [7.465, 2.416, 7.882], [5.609, 8.139, 6.968], [10.505, 6.985, 9.968], [2.268, 9.375, 5.787], [0.068, 1.482, 15.171], [5.518, 10.246, 5.378], [4.091, 4.658, 23.616], [5.324, 4.527, 20.005], [6.575, 9.907, 21.849], [8.05, 2.907, 23.236], [6.406, 4.859, 18.339], [10.08, 6.484, 17.585], [1.732, 3.335, 14.98], [1.325, 2.904, 21.85], [4.093, 8.156, 23.613], [6.572, 2.908, 21.853], [9.298, 2.916, 21.648], [4.093, 1.157, 23.614], [7.42, 6.658, 19.022], [5.46, 4.658, 22.143], [4.051, 9.909, 21.656], [2.614, 8.463, 19.305], [2.3, 0.182, 16.705], [1.325, 6.404, 21.852], [1.651, 1.152, 23.664], [9.345, 1.159, 23.602], [5.65, 2.822, 18.005], [0.212, 4.654, 22.135], [8.125, 1.338, 19.604], [6.905, 8.158, 23.664], [1.65, 4.652, 23.665], [0.055, 2.722, 17.918], [2.784, 1.117, 19.573], [-0.211, -0.195, 17.752], [1.358, 1.206, 18.149], [0.215, 8.153, 22.133], [4.047, 6.409, 21.658], [2.83, 4.566, 19.435], [9.895, 8.98, 15.323], [-0.013, 4.692, 19.995], [3.11, 1.81, 15.528], [2.786, 2.65, 17.511], [6.559, 0.919, 18.45], [0.215, 1.153, 22.132], [6.906, 1.156, 23.663], [5.041, 6.412, 18.054], [8.036, 0.978, 14.219], [6.269, 8.102, 18.15], [3.951, 2.929, 19.397], [1.651, 8.155, 23.664], [7.664, 1.202, 16.801], [6.574, 6.407, 21.854], [1.328, 9.904, 21.847], [9.44, 2.918, 19.554], [1.291, 6.558, 15.305], [5.157, 8.179, 20.003], [9.344, 4.659, 23.609], [9.346, 10.013, 19.526], [9.345, 8.156, 23.604], [8.051, 6.405, 23.237], [4.045, 2.912, 21.658], [9.298, 6.408, 21.648], [6.903, 4.657, 23.666], [2.796, 2.903, 23.242], [8.052, 9.905, 23.234], [5.462, 1.156, 22.142], [9.301, 9.908, 21.648], [2.798, 9.903, 23.24], [10.139, 8.163, 19.906], [9.132, 0.256, 15.69], [5.272, 1.157, 20.042], [3.556, 6.505, 19.405], [2.797, 6.403, 23.242], [5.463, 8.157, 22.142], [3.903, 9.884, 19.616], [8.233, 4.287, 18.83], [6.635, 4.948, 16.287], [9.346, 6.309, 19.391], [0.042, 2.872, 12.883], [5.227, 0.853, 12.432], [6.546, 2.629, 15.291], [1.319, 8.309, 16.954], [5.595, 7.368, 12.665], [3.967, 9.117, 13.185], [1.238, 4.703, 17.24], [5.162, 9.913, 17.993], [1.523, 9.36, 12.597], [2.448, 6.497, 17.772], [4.406, 3.255, 15.146], [7.798, 0.786, 11.913], [9.545, 6.663, 14.82], [2.769, 0.872, 13.671], [7.635, 9.514, 18.662], [4.287, 5.458, 12.003], [3.161, 5.286, 14.315], [0.145, 1.117, 20.006]]}, "run_times": ["melt and quench of 2 cells with the learned potential PET-MAD, 64 runs (162 atoms): 2,197 to 5,242 s each on 4 vCPUs (AMD EPYC, Intel Xeon).", "r²SCAN relaxation, 128 runs (162 atoms): 117 to 1,333 s each on 16 vCPUs (AMD EPYC, Intel Xeon).", "HSE06 single point, 4 runs (162 atoms): 443 to 691 s each on 16 vCPUs (AMD EPYC)."]}